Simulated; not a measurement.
{"title": "Co-reactant's ligand exchange, on hydroxylated hexagonal La₂O₃(0001), with 10.0 OH per nm²: first AlMe₂(OiPr) monomer binds at O–H and loses Me as CH₄; and in this step H₂O replaces the grafted group's Me with OH, releasing CH₄", "sort": "co-reactant's ligand exchange", "process": "Steps of this sort occur in a co-reactant's half-cycle of atomic layer deposition. These molecules and this surface are one of many combinations that were calculated for comparison, and need not be a working process.", "equation": "O–AlMe(OiPr)* + H₂O → O–Al(OH)(OiPr)* + CH₄", "notation": "A star marks what is bound to the surface. The atoms before a grafted atom count the surface's hydrogens that its ligands have taken, and it may be bonded to more. Me is methyl and OiPr is isopropoxo.", "surface": "hydroxylated hexagonal La₂O₃(0001), with 10.0 OH per nm², carrying the product of O–H* + AlMe₂(OiPr) → O–AlMe(OiPr)* + CH₄. Its Al atom is bonded to one O and one OH of the face's own", "molecules": ["AlMe₂(OiPr), isopropoxodimethylaluminium (DMAI)", "H₂O, water", "CH₄, methane"], "series": [{"series": "on several surfaces: first AlMe₂(OiPr) monomer binds at X–H and loses Me as CH₄; and in this step H₂O replaces the grafted group's Me with OH, releasing CH₄", "what_changes": "the surface", "here": "hydroxylated hexagonal La₂O₃(0001), with 10.0 OH per nm²"}, {"series": "on hydroxylated hexagonal La₂O₃(0001), with 10.0 OH per nm²: first a precursor of Al binds at O–H and loses Me as CH₄; and in this step H₂O replaces the grafted group's Me with OH, releasing CH₄", "what_changes": "the rest of the precursor", "here": "AlMe₂(OiPr) monomer"}], "method": {"slab": "The slab was cut from the bulk crystal, with 2 layers of five planes, of which the lowest is held. Water was split on it, at places that were sought with the learned potential PET-MAD and ranked in r²SCAN+rVV10. Its top layer is an oxyhydroxide, with one OH in twelve buried. Its back is bare and relaxed. The cell has r²SCAN+rVV10's own lattice constants. The ending has many forms. This is the lowest that a search found in this cell, and an adsorbate may bring about a lower one. For this record DFT relaxed all but the 45 held atoms of the slab's 123 (AlLa₃₆C₄H₂₁O₆₁), in a periodic cell of 11.79 by 11.79 Å at 120° (1.20 nm²) that is 27.5 Å high.", "dft": "Plane-wave PAW DFT in our DFT code, with a cutoff of 540 eV (around which the plane waves fade out), the Γ point alone, Gaussian smearing of 0.01 eV and a dipole correction. Each gas is one molecule in a box, at the same cutoff. Structures were converged on r²SCAN+rVV10's own forces, to 0.03 eV/Å unless a doubt says otherwise, by our optimiser, in which a learned potential only chooses the next point. Each energy is then a single point with a search for lower electronic states, magnetic ones included. The values in HSE06-D3(BJ), rev-vdW-DF2, RPBE and ωB97M-V are such single points on r²SCAN+rVV10's structures, and not those methods' own minima or saddles. RPBE has no dispersion term, so can put a state that dispersion binds, as it does a large adsorbed molecule, far too high.", "search": "Paths were searched with the potential PET-MAD (PET-MAD-S 1.6, learned from r²SCAN without spin), with D3(BJ) added. From 4 choices of reacting atoms it relaxed 219 poses with the bonds half made, tried to climb from 32 of them to saddles, and drove the bonds from 20 other starts, and found 36 paths, repeats included. The choices were of these sorts: at the grafted Al, with the molecule's hydrogen going straight to the Me; at the grafted Al, with the molecule's proton passed on by an OH bonded to three La; at the grafted Al, with the molecule's proton passed on by an OH bonded to one Al and two La. A second learned potential made 168 further searches for saddles and relaxed 200 poses of the adsorbed gas. 6 of the lowest paths were then tried in DFT. The record gives one that runs downhill from the gas if there is one, and otherwise the lowest, preferring those without side reactions. Each saddle has a negative curvature in DFT, and was followed down on both sides. A lower path, or another reaction altogether, may exist. Any barrier between the gas and the path's start wasn't searched for in DFT.", "zero_point_terms": "They are harmonic, from the vibrations of 18 atoms at and around the reacting bonds, with all the others held. Each is for r²SCAN+rVV10's own states, and needn't suit a method whose value is between others.", "warnings": "The optimiser's points go through the program's interface for dynamics, which can warn of a trajectory's energy whenever the search jumps to an unrelated structure. A real change of electronic state at a given structure shows against its single point, and is then listed as a doubt."}, "known_errors": ["This sort of step missed our check against measurements. Against 4 measured apparent activation energies, of silanes with silica's OH and of water with Al–CH₃, with zero-point terms added, r²SCAN+rVV10 was off by 0.27 eV on average (31% of their mean size), and too low in 2. On the same structures the error was 0.26 eV (30%) in HSE06-D3(BJ), 0.28 eV (33%) in rev-vdW-DF2, 0.48 eV (56%) in RPBE. Of 5 differences over 0.3 eV between those cases, r²SCAN+rVV10 had the right sign in 3, and was off by 0.45 eV (55%) on average. One reference was measured in supercritical CO₂, and one is our slope through two measured rates. No barrier of a metal precursor, or on a nitride, was checked. As a rough test of energies, one molecule's ligand exchanges in r²SCAN+rVV10 released this share of a whole cycle's measured heat, which includes the film's condensation: 72% for Al₂O₃.", "In 97 random steps of this kind, searched with one potential, a second search with twice the tries found a path more than 0.1 eV lower, or one with no barrier, in 16, where barriers averaged 0.9 eV. Three slower ones hadn't ended, and neither search can find a mechanism that wasn't among its routes.", "On our structures, mostly of non-metals, VASP's single points repeated 133 of r²SCAN+rVV10's barriers to 0.008 eV on average (1% of their mean size), and 159 reaction energies to 0.012 eV (1%). A finer k-mesh moved such values by under 0.01 eV on average (under 1%), and by 0.17 eV at most.", "Energies are electronic ones, extrapolated to no smearing, with no zero-point, thermal or entropy terms and no spin–orbit coupling. They hold for this slab and coverage, and the slab's size wasn't varied for this case."], "reacting_bonds": {"site_and_mechanism": "at the grafted Al, with the molecule's proton passed on by an OH bonded to three La", "bonds_to_form": ["Al108–O124", "H125–O100", "H103–C109"], "bonds_to_break": ["O124–H125", "O100–H103", "Al108–C109"]}, "outcome": "Two saddles were found on the path.", "values": [{"quantity": "barrier", "definition": "The energy of saddle 2 less that of the adsorbed complex. It's the path's largest rise from a minimum to a later saddle. The path itself starts 0.14 eV above the latter, and no barrier between those two was calculated.", "eV": {"r²SCAN+rVV10": 1.1, "HSE06-D3(BJ)": 1.22, "rev-vdW-DF2": 1.12, "RPBE": 1.11, "ωB97M-V": 1.26}, "agreement": "The slab's 4 methods with dispersion span 0.16 eV, or 15% of r²SCAN+rVV10's value.", "zero_point_term_to_add_eV": {"r²SCAN+rVV10": -0.08}}, {"quantity": "saddle's energy from the gas", "definition": "The energy of saddle 2 less that of the reactants apart. It's negative where the saddle lies below the gas's level.", "eV": {"r²SCAN+rVV10": 0.3, "HSE06-D3(BJ)": 0.46, "rev-vdW-DF2": 0.43, "RPBE": 0.98, "ωB97M-V": 0.56}, "agreement": "The slab's 4 methods with dispersion agree on the sign, and span 0.26 eV, or 87% of r²SCAN+rVV10's value. RPBE, without dispersion, has the same sign as r²SCAN+rVV10.", "zero_point_term_to_add_eV": {"r²SCAN+rVV10": 0.02}}, {"quantity": "reverse barrier", "definition": "The energy of saddle 2 less that of the path's end. It's the largest such rise on the way back from the path's end.", "eV": {"r²SCAN+rVV10": 2.12, "HSE06-D3(BJ)": 2.19, "rev-vdW-DF2": 2.16, "RPBE": 2.48, "ωB97M-V": 2.31}, "agreement": "The slab's 4 methods with dispersion span 0.19 eV, or 9% of r²SCAN+rVV10's value.", "zero_point_term_to_add_eV": {"r²SCAN+rVV10": -0.07}}, {"quantity": "adsorption energy", "definition": "The energy of the adsorbed complex less that of the reactants apart. It's negative where the gas binds. The value includes a change of the surface's own, in which La77–O92 parted. Only places near the reacting sites were searched.", "eV": {"r²SCAN+rVV10": -0.8, "HSE06-D3(BJ)": -0.76, "rev-vdW-DF2": -0.69, "RPBE": -0.12, "ωB97M-V": -0.7}, "agreement": "The slab's 4 methods with dispersion agree on the sign, and span 0.11 eV, or 14% of r²SCAN+rVV10's value. RPBE, without dispersion, has the same sign as r²SCAN+rVV10.", "zero_point_term_to_add_eV": {"r²SCAN+rVV10": 0.1}}, {"quantity": "reaction energy", "definition": "The energy of the products apart less that of the reactants apart. It's negative where the step releases energy. The surface after was relaxed from this path's end, and may not be in its lowest form.", "eV": {"r²SCAN+rVV10": -1.62, "HSE06-D3(BJ)": -1.5, "rev-vdW-DF2": -1.56, "RPBE": -1.6, "ωB97M-V": -1.55}, "agreement": "The slab's 4 methods with dispersion agree on the sign, and span 0.12 eV, or 7% of r²SCAN+rVV10's value. RPBE, without dispersion, has the same sign as r²SCAN+rVV10.", "zero_point_term_to_add_eV": {"r²SCAN+rVV10": 0.05}}, {"quantity": "reaction energy before anything leaves", "definition": "The energy of the path's end less that of the reactants apart.", "eV": {"r²SCAN+rVV10": -1.83, "HSE06-D3(BJ)": -1.73, "rev-vdW-DF2": -1.73, "RPBE": -1.5, "ωB97M-V": -1.75}, "agreement": "The slab's 4 methods with dispersion agree on the sign, and span 0.10 eV, or 5% of r²SCAN+rVV10's value. RPBE, without dispersion, has the same sign as r²SCAN+rVV10.", "zero_point_term_to_add_eV": {"r²SCAN+rVV10": 0.09}}, {"quantity": "desorption energy of what leaves", "definition": "The energy of the products apart less that of the path's end. It includes the surface's relaxation afterwards, and no barrier to it was searched for.", "eV": {"r²SCAN+rVV10": 0.2, "HSE06-D3(BJ)": 0.23, "rev-vdW-DF2": 0.17, "RPBE": -0.1, "ωB97M-V": 0.2}, "agreement": "The slab's 4 methods with dispersion agree on the sign, and span 0.06 eV, or 30% of r²SCAN+rVV10's value. RPBE, without dispersion, has the opposite sign to r²SCAN+rVV10.", "zero_point_term_to_add_eV": {"r²SCAN+rVV10": -0.03}}], "rate_constants": {"about": "log₁₀ of rates in s⁻¹ over one saddle at one site, by harmonic transition-state theory. Each takes its method's energies, and r²SCAN+rVV10's quantum vibrations of the atoms that the zero-point terms cover, with those under 50 cm⁻¹ raised to that. The spread is that of the methods with dispersion. It isn't the whole error, since tunnelling, other paths, anharmonic motion and the other atoms' entropy are left out. None is given where a barrier is too low for the theory, or from a molecule that the method binds by under 3kT. They haven't been checked against measurements, and aren't rates of growth or etching.", "tables": [{"of": "From the gas over saddle 2. It's for a free site and an ideal gas at 1 Torr, and holds while adsorbed molecules mostly desorb again. None is given where they would mostly fill the site.", "rates": [{"celsius": 100, "log10_per_second": {"r²SCAN+rVV10": -2.3, "HSE06-D3(BJ)": -4.5, "rev-vdW-DF2": -4.1, "RPBE": -11.5, "ωB97M-V": -5.8}, "spread_in_decades": 3.5}, {"celsius": 200, "log10_per_second": {"r²SCAN+rVV10": -1.5, "HSE06-D3(BJ)": -3.2, "rev-vdW-DF2": -3.0, "RPBE": -8.8, "ωB97M-V": -4.3}, "spread_in_decades": 2.8}, {"celsius": 300, "log10_per_second": {"r²SCAN+rVV10": -1.0, "HSE06-D3(BJ)": -2.4, "rev-vdW-DF2": -2.2, "RPBE": -7.0, "ωB97M-V": -3.3}, "spread_in_decades": 2.3}, {"celsius": 400, "log10_per_second": {"r²SCAN+rVV10": -0.6, "HSE06-D3(BJ)": -1.8, "rev-vdW-DF2": -1.6, "RPBE": -5.7, "ωB97M-V": -2.5}, "spread_in_decades": 1.9}]}, {"of": "From the adsorbed complex over saddle 2. The molecule can desorb instead, so this doesn't rank gases by how readily they react.", "rates": [{"celsius": 100, "log10_per_second": {"r²SCAN+rVV10": -1.4, "HSE06-D3(BJ)": -3.1, "rev-vdW-DF2": -1.7, "RPBE": null, "ωB97M-V": -3.6}, "spread_in_decades": 2.2}, {"celsius": 200, "log10_per_second": {"r²SCAN+rVV10": 1.5, "HSE06-D3(BJ)": 0.1, "rev-vdW-DF2": 1.3, "RPBE": null, "ωB97M-V": -0.3}, "spread_in_decades": 1.8}, {"celsius": 300, "log10_per_second": {"r²SCAN+rVV10": 3.4, "HSE06-D3(BJ)": 2.3, "rev-vdW-DF2": 3.2, "RPBE": null, "ωB97M-V": 1.9}, "spread_in_decades": 1.5}, {"celsius": 400, "log10_per_second": {"r²SCAN+rVV10": 4.7, "HSE06-D3(BJ)": 3.8, "rev-vdW-DF2": 4.6, "RPBE": null, "ωB97M-V": 3.5}, "spread_in_decades": 1.2}]}, {"of": "Backwards from the path's end over saddle 2. The molecule can desorb instead, so this doesn't rank gases by how readily they react.", "rates": [{"celsius": 100, "log10_per_second": {"r²SCAN+rVV10": -17.2, "HSE06-D3(BJ)": -18.1, "rev-vdW-DF2": -17.7, "RPBE": null, "ωB97M-V": -19.7}, "spread_in_decades": 2.5}, {"celsius": 200, "log10_per_second": {"r²SCAN+rVV10": -11.5, "HSE06-D3(BJ)": -12.2, "rev-vdW-DF2": -11.9, "RPBE": null, "ωB97M-V": -13.4}, "spread_in_decades": 1.9}, {"celsius": 300, "log10_per_second": {"r²SCAN+rVV10": -7.7, "HSE06-D3(BJ)": -8.3, "rev-vdW-DF2": null, "RPBE": null, "ωB97M-V": -9.4}}, {"celsius": 400, "log10_per_second": {"r²SCAN+rVV10": null, "HSE06-D3(BJ)": -5.6, "rev-vdW-DF2": null, "RPBE": null, "ωB97M-V": null}}]}]}, "notes": ["Where two minima follow each other on the path, the saddle between them wasn't located. They can differ in conformation or in bonding.", "A separate search over sites and conformers found no product of this equation alone that lies more than 0.05 eV below this path's."], "states": {"about": "All of these are r²SCAN+rVV10's, unless a key names another method. An atom's number is its place in the cell, and a bonded neighbour is any atom within about 1.3 times the sum of the covalent radii, which at a saddle can be a mere contact. Energies count from the surface before the step, with any arriving gas far away. An imaginary wavenumber is from DFT's curvature along a direction that the optimiser's model gave, so its size is a lower limit. Stiff vibrations are the harmonic ones above 1300 cm⁻¹, of the atoms around the reacting bonds alone. A slab's gap and edges are those of the whole thin slab at its k-points, surface states and underside included, so they aren't the material's own. Where a molecule has no bound empty level, its LUMO is a state of its box. The dipole is the whole cell's, and is positive where its positive end is on top.", "in_order": [{"state": "the surface before the step", "is": "a minimum", "lengths_Å": {"H103–C109": 2.41, "O100–H103": 0.96, "Al108–C109": 1.97}, "stiff_vibrations_per_cm": [1452, 1464, 2927, 2991, 3048, 3059, 3470, 3829], "bonded_neighbours_Å": {"O100": "H103 0.96, La79 2.37, La74 2.72, La77 2.73", "H103": "O100 0.96", "Al108": "O86 1.76, O116 1.79, O93 1.80, C109 1.97", "C109": "H110 1.10, H111 1.10, H112 1.10, Al108 1.97"}, "bader_charges_e": {"O100": -1.33, "H103": 0.56, "Al108": 2.51, "C109": -0.7}, "gap_eV": {"r²SCAN+rVV10": 3.99, "HSE06-D3(BJ)": 4.64}, "band_edges_from_the_vacuum_eV": {"r²SCAN+rVV10": {"highest_filled": -5.01, "lowest_empty": -1.02}, "HSE06-D3(BJ)": {"highest_filled": -5.64, "lowest_empty": -1.0}}, "dipole_e_Å": 0.43}, {"state": "the arriving gas", "is": "a molecule of H₂O", "lengths_Å": {"O124–H125": 0.96}, "stiff_vibrations_per_cm": [1642, 3811, 3913], "bonded_neighbours_Å": {"O124": "H125 0.96, H126 0.96", "H125": "O124 0.96"}, "bader_charges_e": {"O124": -1.13, "H125": 0.57}, "homo_lumo_gap_eV": {"r²SCAN+rVV10": 7.22, "HSE06-D3(BJ)": 7.97}}, {"state": "the adsorbed complex", "is": "a minimum off the path, the lowest that was found with the gas whole, which may lie at another site", "energy_eV": -0.8, "lengths_Å": {"O124–H125": 1.01, "O124–La77": 2.67, "H125–O92": 1.56}, "bonded_neighbours_Å": {"La77": "8 O at 2.42 to 2.93", "O92": "H95 0.96, La73 2.49, La80 2.57", "O124": "H126 0.97, H125 1.01, La77 2.67", "H125": "O124 1.01"}, "bader_charges_e": {"La77": 2.15, "O92": -1.3, "O124": -1.27, "H125": 0.64, "sum over the atoms from the gas": -0.04}, "gap_eV": {"r²SCAN+rVV10": 4.11, "HSE06-D3(BJ)": 4.81}, "dipole_e_Å": 0.3, "other_bonds_since_the_reactants": "La77–O124 formed, and La77–O92 parted"}, {"state": "the path's start", "is": "a minimum", "energy_eV": -0.66, "lengths_Å": {"Al108–O124": 3.49, "H125–O100": 1.56, "H103–C109": 3.24, "O124–H125": 1.02, "O100–H103": 0.96, "Al108–C109": 1.98}, "other_bonds_since_the_reactants": "La77–O124 formed, and La77–O100 parted"}, {"state": "saddle 1", "is": "a saddle", "energy_eV": -0.23, "lengths_Å": {"Al108–O124": 2.09, "H125–O100": 1.22, "H103–C109": 3.18, "O124–H125": 1.21, "O100–H103": 0.96, "Al108–C109": 2.01}, "angles_deg": {"H125–O124–Al108": 87, "C109–Al108–O124": 88, "O124–H125–O100": 168, "H103–O100–H125": 111, "O100–H103–C109": 97, "Al108–C109–H103": 75}, "imaginary_wavenumber_per_cm": 296, "bonded_neighbours_Å": {"O100": "H103 0.96, H125 1.22, La79 2.55, La74 2.77", "H103": "O100 0.96", "Al108": "O116 1.81, O86 1.81, O93 1.91, O124 2.09, C109 2.01", "C109": "H111 1.10, H110 1.10, H112 1.10, Al108 2.01", "O124": "H126 0.96, H125 1.21, Al108 2.09, La77 2.90", "H125": "O124 1.21, O100 1.22"}, "bader_charges_e": {"O100": -1.29, "H103": 0.58, "Al108": 2.53, "C109": -0.63, "O124": -1.31, "H125": 0.63}, "gap_eV": {"r²SCAN+rVV10": 3.88, "HSE06-D3(BJ)": 4.55}, "dipole_e_Å": 0.42, "other_bonds_since_the_reactants": "La77–O124 formed, and La77–O100 parted"}, {"state": "intermediate 1", "is": "a minimum", "energy_eV": -0.38, "lengths_Å": {"Al108–O124": 1.94, "H125–O100": 0.99, "H103–C109": 3.18, "O124–H125": 1.72, "O100–H103": 1.03, "Al108–C109": 2.02}, "other_bonds_since_the_reactants": "La77–O124 formed, and La77–O100 and La80–O88 parted"}, {"state": "intermediate 2", "is": "a minimum", "energy_eV": -0.26, "lengths_Å": {"Al108–O124": 1.99, "H125–O100": 1.05, "H103–C109": 3.0, "O124–H125": 1.48, "O100–H103": 0.96, "Al108–C109": 2.02}, "other_bonds_since_the_reactants": "La77–O124 formed, and La77–O100 parted"}, {"state": "saddle 2", "is": "a saddle", "energy_eV": 0.3, "lengths_Å": {"Al108–O124": 1.89, "H125–O100": 0.98, "H103–C109": 1.47, "O124–H125": 1.99, "O100–H103": 1.2, "Al108–C109": 2.19}, "angles_deg": {"H125–O124–Al108": 84, "C109–Al108–O124": 90, "O124–H125–O100": 135, "H103–O100–H125": 91, "O100–H103–C109": 171, "Al108–C109–H103": 68}, "imaginary_wavenumber_per_cm": 945, "bonded_neighbours_Å": {"O100": "H125 0.98, H103 1.20, La79 2.61, La74 2.89", "H103": "O100 1.20", "Al108": "O86 1.78, O116 1.79, O124 1.89, O93 1.92, C109 2.19", "C109": "H112 1.09, H111 1.09, H110 1.10, Al108 2.19", "O124": "H126 0.96, Al108 1.89, La77 2.88", "H125": "O100 0.98"}, "bader_charges_e": {"O100": -1.26, "H103": 0.48, "Al108": 2.56, "C109": -0.56, "O124": -1.38, "H125": 0.56}, "gap_eV": {"r²SCAN+rVV10": 3.89, "HSE06-D3(BJ)": 4.54}, "dipole_e_Å": 0.56, "other_bonds_since_the_reactants": "La77–O124 formed, and La77–O100 parted"}, {"state": "the path's end", "is": "a minimum", "energy_eV": -1.83, "lengths_Å": {"Al108–O124": 1.74, "H125–O100": 0.97, "H103–C109": 1.09, "O124–H125": 1.98, "O100–H103": 2.9, "Al108–C109": 4.86}, "bonded_neighbours_Å": {"O100": "H125 0.97, La79 2.36, La74 2.69, La77 2.76", "H103": "C109 1.09", "Al108": "O124 1.74, O86 1.74, O116 1.77, O93 1.78", "C109": "H103 1.09, H111 1.09, H110 1.09, H112 1.09", "O124": "H126 0.96, Al108 1.74", "H125": "O100 0.97"}, "bader_charges_e": {"O100": -1.35, "H103": 0.03, "Al108": 2.57, "C109": -0.01, "O124": -1.43, "H125": 0.59}, "gap_eV": {"r²SCAN+rVV10": 3.94, "HSE06-D3(BJ)": 4.56}, "dipole_e_Å": 0.56}, {"state": "the surface after the step", "is": "a minimum", "lengths_Å": {"Al108–O124": 1.74, "H125–O100": 0.97, "O124–H125": 2.0}, "stiff_vibrations_per_cm": [2930, 3455, 3640, 3919], "bonded_neighbours_Å": {"O100": "H125 0.97, La79 2.36, La74 2.69, La77 2.73", "Al108": "O124 1.74, O86 1.74, O116 1.77, O93 1.78", "O124": "H126 0.96, Al108 1.74", "H125": "O100 0.97"}, "bader_charges_e": {"O100": -1.35, "Al108": 2.57, "O124": -1.43, "H125": 0.59}, "gap_eV": {"r²SCAN+rVV10": 3.94, "HSE06-D3(BJ)": 4.58}, "band_edges_from_the_vacuum_eV": {"r²SCAN+rVV10": {"highest_filled": -4.81, "lowest_empty": -0.87}, "HSE06-D3(BJ)": {"highest_filled": -5.44, "lowest_empty": -0.86}}, "dipole_e_Å": 0.56}, {"state": "the leaving gas", "is": "a molecule of CH₄", "lengths_Å": {"H103–C109": 1.09}, "bonded_neighbours_Å": {"H103": "C109 1.09", "C109": "H112 1.09, H111 1.09, H103 1.09, H110 1.09"}, "bader_charges_e": {"H103": -0.01, "C109": 0.02}, "homo_lumo_gap_eV": {"r²SCAN+rVV10": 9.74, "HSE06-D3(BJ)": 10.18}}]}, "structures": {"about": "Positions in Å of the reacting groups and the atoms that hold them, with the vacuum along +z. The slab is periodic in its plane, so two bonded atoms may be printed a cell apart. The minima and saddles are r²SCAN+rVV10's.", "the path's start": "La74 2.05 7.95 15.80; La77 5.91 7.89 15.77; La79 3.67 4.66 15.78; O86 4.01 9.26 16.86; O93 1.51 9.65 17.66; O100 3.26 6.36 17.48; H103 2.55 6.11 18.09; Al108 3.17 9.64 18.37; C109 3.27 8.59 20.04; H110 2.60 9.06 20.77; H111 4.24 8.52 20.55; H112 2.92 7.56 19.91; O116 3.56 11.36 18.70; O124 5.54 7.08 18.39; H125 4.61 6.76 18.16; H126 5.37 7.81 19.00", "saddle 1": "La74 2.02 7.97 15.70; La77 5.91 7.90 15.76; La79 3.69 4.65 15.76; O86 3.96 9.17 16.56; O93 1.71 9.69 17.55; O100 3.40 6.45 17.55; H103 2.70 6.15 18.15; Al108 3.45 9.37 18.29; C109 2.71 8.72 20.04; H110 1.96 9.41 20.44; H111 3.44 8.57 20.85; H112 2.19 7.75 19.93; O116 4.11 11.03 18.50; O124 4.99 7.97 18.51; H125 4.22 7.13 18.13; H126 5.21 7.75 19.42", "saddle 2": "La74 2.03 7.98 15.67; La77 5.96 7.88 15.70; La79 3.64 4.65 15.82; O86 4.06 9.18 16.44; O93 1.89 9.55 17.60; O100 3.48 6.48 17.67; H103 3.09 7.19 18.55; Al108 3.69 9.20 18.18; C109 2.79 7.98 19.75; H110 2.83 8.99 20.20; H111 3.35 7.34 20.45; H112 1.74 7.70 19.81; O116 3.99 10.89 18.69; O124 5.35 8.36 18.47; H125 4.41 6.71 17.86; H126 5.55 8.06 19.36", "the path's end": "La74 2.07 7.95 15.80; La77 5.83 7.86 15.80; La79 3.72 4.66 15.86; O86 4.02 9.37 16.82; O93 1.53 9.60 17.71; O100 3.87 6.57 17.24; H103 1.97 5.85 19.31; Al108 3.20 9.66 18.33; C109 1.36 5.55 20.16; H110 1.06 6.43 20.73; H111 1.92 4.88 20.81; H112 0.46 5.04 19.80; O116 3.50 11.31 18.86; O124 3.61 8.42 19.48; H125 3.84 6.99 18.12; H126 3.17 8.28 20.31"}, "run_times": ["search for the lowest product with the learned potential PET-MAD and D3(BJ), 2 runs (126 to 128 atoms): 454 to 704 s each on 16 vCPUs (AMD EPYC, Intel Xeon).", "first guesses at the step's saddles with the learned potential PET-MAD and D3(BJ), 2 runs (126 to 128 atoms): 516 to 628 s each on 16 vCPUs (AMD EPYC).", "relaxations with a learned potential, and not DFT, 3 runs (121 to 126 atoms): 48 to 67 s each on one shared H100.", "checks of the proposed structures with the learned potential PET-MAD and D3(BJ), 3 runs (126 to 128 atoms): 64 to 2,670 s each on 8 vCPUs (AMD EPYC).", "r²SCAN+rVV10 relaxation in our DFT code, with the learned potential PET-MAD choosing the steps, 15 runs (108 to 126 atoms): 51 to 190 s each on 16 vCPUs (AMD EPYC, Intel Xeon).", "r²SCAN+rVV10 single point in our DFT code, with a search for lower electronic states, 21 runs (108 to 126 atoms): 81 to 272 s each on 16 vCPUs (AMD EPYC, Intel Xeon, Intel Xeon 6975P-C).", "r²SCAN+rVV10 relaxation of a molecule in our DFT code, with the learned potential PET-MAD choosing the steps, 4 runs (3 to 20 atoms): 12 to 49 s each on 8 vCPUs (AMD EPYC, Intel Xeon).", "r²SCAN+rVV10 single point of a molecule in our DFT code, with a search for lower electronic states, 4 runs (3 to 20 atoms): 15 to 35 s each on 8 vCPUs (AMD EPYC, AMD EPYC 9755).", "search for the step's paths with the learned potential PET-MAD and D3(BJ) (126 atoms): 4,748 s on 16 vCPUs (Intel Xeon).", "searches for saddles and their ends with a learned potential, and not DFT, 3 runs (126 atoms): 52 to 716 s each on one shared H100.", "turning groups about their bonds, with no energies: 4 s on 4 vCPUs (AMD EPYC).", "r²SCAN+rVV10 search for saddles and their ends in our DFT code, with the learned potential PET-MAD choosing the steps (126 atoms): 1,626 s on 16 vCPUs (AMD EPYC).", "rev-vdW-DF2 single point of a molecule in our DFT code, with a search for lower electronic states, 2 runs (3 to 5 atoms): 11 to 17 s each on 8 vCPUs (AMD EPYC).", "RPBE single point of a molecule in our DFT code, with a search for lower electronic states, 2 runs (3 to 5 atoms): 6 to 9 s each on 8 vCPUs (AMD EPYC).", "HSE06-D3(BJ) single point of a molecule in our DFT code, with a search for lower electronic states, 2 runs (3 to 5 atoms): 12 to 16 s each on 8 vCPUs (AMD EPYC).", "ωB97M-V single point of a molecule in our DFT code, with a search for lower electronic states, 2 runs (3 to 5 atoms): 34 to 41 s each on 8 vCPUs (AMD EPYC).", "rev-vdW-DF2 single point in our DFT code, with a search for lower electronic states (123 atoms): 67 s on 16 vCPUs (Intel Xeon).", "RPBE single point in our DFT code, with a search for lower electronic states (123 atoms): 59 s on 16 vCPUs (Intel Xeon).", "HSE06-D3(BJ) single point in our DFT code, with a search for lower electronic states (123 atoms): 285 s on 16 vCPUs (AMD EPYC).", "ωB97M-V single point in our DFT code, with a search for lower electronic states (123 atoms): 866 s on 16 vCPUs (AMD EPYC).", "rev-vdW-DF2 single points on 5 structures in our DFT code, with a search for lower electronic states (126 atoms): 560 s on 16 vCPUs (Intel Xeon).", "RPBE single points on 5 structures in our DFT code, with a search for lower electronic states (126 atoms): 376 s on 16 vCPUs (AMD EPYC).", "HSE06-D3(BJ) single points on 5 structures in our DFT code, with a search for lower electronic states (126 atoms): 75 s on one H100.", "ωB97M-V single points on 5 structures in our DFT code, with a search for lower electronic states (126 atoms): 206 s on one H100.", "r²SCAN+rVV10 force constants by finite differences in our DFT code, 6 runs (121 to 126 atoms): 1,013 to 3,409 s each on 16 vCPUs (AMD EPYC, Intel Xeon).", "r²SCAN+rVV10 force constants by finite differences in our DFT code, 2 runs (3 to 5 atoms): 35 to 81 s each on 8 vCPUs (AMD EPYC, AMD EPYC 9755)."]}